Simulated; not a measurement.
{"formula": "Sc2CoAu", "space_group": "P4/mmm", "property": "optical response and colour of a metal", "method": {"name": "r²SCAN", "program": "dft", "known_error": "In our tests on 21 metals, its reflectance near 633 nm missed the measured one by 4 percentage points in the median, but by 19 to 28 in copper, TiN and AuAl₂, and in an earlier test by 38 in VN."}, "notes": ["The spectrum is that of independent particles, without local fields or spin–orbit coupling. The free electrons' damping isn't calculated, but taken as 0.1 eV. The transitions between bands are smeared by 0.1 eV, and their lifetimes, which would smooth peaks and dips, are left out.", "A reflectance is a flat surface's at normal incidence, and the colour is that of its mirror reflection in daylight. They and ε are means over polarisations. The film is free-standing and has that mean ε, and the sunlight is AM1.5G. The sphere is far smaller than the wavelength, and a value for a range is a mean over photon energy. The dip is the lowest clear local minimum from 390 to 750 nm, and its place is only rough.", "r²SCAN puts the filled d bands of Au too high, so any transitions from them begin too low, in a true metal by some tenths of an eV. These are the figures of the magnetic order that is given, and can change much with that order. The plasma energy and colour can be far off if the moments are false.", "The lowest plasmon is taken as the first energy at which ε₁ rises through zero with an ε₂ under 2, or under 5 if that zero is sharp. The strongest peak of energy loss can lie far higher. Over 8 eV ε₁ often grazes zero, so the plasmon can be many eV wide, and another zero could have counted. Its energy hasn't been tested against measurement.", "The remaining notes are on the crystal's structure and ground state.", "r²SCAN puts the magnetic metals Cr, Fe and Co too low in energy beside many of their compounds, so one that has been made can seem unstable, most of all where that element is among its competing phases.", "r²SCAN can give a metal moments that are too large, or that the real one lacks, and can choose the wrong order."], "caution": "The crystal's structure or ground state is in some doubt; see the notes after the results.", "values": {"unscreened_plasma_energy_of_free_electrons_eV": 4.84, "least_unscreened_plasma_energy_over_polarisations_eV": 4.55, "polarisation_of_plasmon_and_onset": "along c", "lowest_plasmon_eV": 12.6, "interband_onset_eV": null, "reflectance_percent": {"450 nm": 44, "550 nm": 37, "633 nm": 44, "650 nm": 44}, "permittivity_at_633_nm": {"ε1": 1.2, "ε2": 12}, "dip_in_reflectance": {"wavelength_nm": 560, "reflectance_percent": 37}, "interband_ε2": {"0.5 eV": 41, "0.75 eV": 19, "1 eV": 12, "1.25 eV": 12, "1.5 eV": 11, "2 eV": 11, "3 eV": 11, "5 eV": 5.5}, "colour_CIELAB": {"L*": 69, "a*": 3, "b*": -4, "C*": 5}, "sunlight_absorbed_by_an_opaque_piece_percent": 48, "daylight_through_a_10_nm_film_percent": 37, "width_of_hyperbolic_range_eV": 0.0, "absorption_of_a_small_sphere_in_water_um2_per_um3": {"400 to 700 nm": 17, "700 to 1350 nm": 9.8}, "mean_interband_ε2_from_800_to_2500_nm": 17}, "structure": {"cell": {"a": 4.594, "c": 3.378}, "sites": [["Sc", "2e", 0, 0.5, 0.5], ["Co", "1a", 0, 0, 0], ["Au", "1c", 0.5, 0.5, 0]], "relaxed_in": "r²SCAN", "starting_structure": "a calculated one from the Alexandria database"}, "ground_state": {"method": "r²SCAN", "program": "dft", "energy_above_hull_meV_per_atom": 40, "magnetic_order": "ferromagnetic"}, "notes_on_the_results": {"notes": ["The free electrons' plasma energy is 4.84 eV (4.6 across c and 5.4 along c). The plasmon is given for light polarised along c, where the crystal conducts best. That polarisation's ε₁ first rises through zero at 1.61 eV, but with an ε₂ of 9.7 that is too damped to count as a plasmon. The lowest zero that is sharp, or has little loss, is the plasmon at 12.60 eV.", "Up to 8 eV, the mean ε₂ of the transitions between bands has local peaks of 13 at 2.5 eV and 8.0 at 6.1 eV. For light polarised along c, the ε₂ of the transitions between bands is already over 1 at 0.3 eV, the lowest energy that is looked at, so no onset is given. A clear window, in which it stays under 1 just above the plasmon, is looked for only where the plasmon lies under 5 eV.", "Between 0.5 and 5 eV, a small sphere of it in water absorbs with its most prominent peak at 4.82 eV, where its cross-section for each volume is 73 μm² per μm³ and ε is −1.2 + 5.8i for the polarisation that absorbs most. The sphere's plasmon needs ε₁ near −3.5 and a small ε₂.", "From 4.04 eV to 4.23 eV, ε₁ is negative for one polarisation and positive for another, and that is the widest of several such stretches. But to count as hyperbolic it has to be larger in size than ε₂ in both, and no such range is 0.05 eV wide. Within that stretch it comes nearest at 4.17 eV, where ε is −0.80 + 11i across c and 1.0 + 12i along c.", "The remaining notes are on the crystal's structure and ground state.", "The crystal lies 40 meV per atom above another structure of this formula, one from Alexandria in space group P4/mmm too but with its atoms arranged differently."]}, "run_times": {"this_property": ["r²SCAN single point with independent-particle optics (4 atoms, 2,800 k-points, 1,400-point k-mesh for the optics, 68 bands, k·p interpolation between the k-points, spin-polarised): 2.7 min on 4 vCPUs (Intel Xeon)."]}}